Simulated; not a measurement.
{"formula": "MnIrPtAl", "space_group": "I-4m2", "property": "magnetocrystalline anisotropy and orbital moments", "method": {"name": "r²SCAN with spin–orbit coupling, in the projected form, by second variation, summed by tetrahedra", "program": "dft", "known_error": "On 20 ferromagnetic metals in our tests, given their measured structures and orders, it had the measured easy direction for 16 and the anisotropy constant within a factor of two for 10, but another order can reverse its sign. r²SCAN has no unique form for spins that can tilt. On 60 random magnets with small cells, in the DFT code but with smearing, older PAW data and coarser k-meshes, the spin–orbit part in its multicollinear form, which we trust less, differed from the projected form's by a median of 21%, and had the other sign for 6. In the projected form, second variation came within 10% of self-consistent runs for 56 of the 58 of those that had both."}, "notes": ["With so heavy an element, second variation can be a third off a self-consistent result.", "The remaining notes are on the crystal's structure and ground state.", "r²SCAN can give a metal moments that are too large, or that the real one lacks, and can choose the wrong order."], "caution": "The crystal's structure or ground state is in some doubt; see the notes after the results.", "structure": {"cell": {"a": 4.067, "c": 6.829}, "sites": [["Mn", "2a", 0, 0, 0], ["Ir", "2c", 0, 0.5, 0.25], ["Pt", "2d", 0, 0.5, 0.75], ["Al", "2b", 0, 0, 0.5]], "relaxed_in": "r²SCAN", "starting_structure": "a calculated one from the Alexandria database"}, "values": {"anisotropy_constant_MJ_per_m3": 7.26, "anisotropy_energy_meV_per_magnetic_atom": 2.6, "easy_axis": "c", "direction_is_clear_of_the_k_point_error": true, "orbital_moments_μB": {"spins along c": {"Mn": 0.053}, "spins along a": {"Mn": 0.04}}}, "ground_state": {"method": "r²SCAN", "program": "dft", "energy_above_hull_meV_per_atom": 72, "magnetic_order": "antiferromagnetic"}, "notes_on_the_results": {"notes": ["In the calculated order, spins are parallel out to 4.07 Å, and opposed in all of the Mn–Mn pairs at 4.46 Å and in none at 5.75 Å. The real crystal's pattern can be another.", "Spin–orbit coupling is added to the collinear state by second variation. In r²SCAN the spin moments within atomic spheres are Mn ±3.86, Al ±0.05 μB.", "The easy axis is c. Spins at right angles to it, along a, cost 2.56 meV per magnetic atom more, so K = 7.26 MJ/m³, to within about 0.13 from the k-points and how they are summed.", "In meV per magnetic atom, the energy along a less that along c is made of +2.57 from spin–orbit coupling in second variation with smearing, +0.05 from removing the smearing and −0.06 from the dipolar fields between the atoms (without a sample's shape). Half the change in each element's spin–orbit energy is Mn −0.36, Ir +2.21, Pt +0.66, Al +0.01. That splits what two elements cause together equally between them, and would add up to the first part if second order were exact.", "Orbital moments are means over a site's atoms, projected on orthogonalised (Löwdin) atomic orbitals, in second variation, and positive where parallel to the atom's spin.", "The dipolar part is summed over the spin density of the run without spin–orbit coupling. It leaves out each atom's field on itself, taking an atom to be all the points that lie nearest to it.", "In its projected form, r²SCAN sees the spin density only along the direction that is being tested, so a tilt of the spins away from that direction has no exchange field.", "The finest k-mesh has 11,664 points. The directions' energies are summed on it by tetrahedra, which have no smearing but converge more slowly with the k-mesh. The density, the spin and orbital moments and the elements' shares have a Gaussian smearing of 0.1 eV. The PAW data and the cutoff, of 627 eV, are the defaults of the DFT code.", "The anisotropy is for 0 K, and includes the dipolar energy. We haven't tested the orbital moments against measurements. The anisotropy belongs to the distorted crystal, and can be quite different in space group F-43m, with which the relaxation began.", "The remaining notes are on the crystal's structure and ground state.", "The crystal's relaxation began in space group F-43m with 4 atoms in the primitive cell, and didn't keep that symmetry.", "Against the structure on which the magnetic orders were first compared, the lowest one's relaxation strains the crystal by up to 11.3%."]}, "run_times": {"this_property": ["r²SCAN single point (8 atoms, 432 k-points, spin-polarised): 75 s on 4 vCPUs (Intel Xeon).", "NumPy and SciPy, dipolar sum over the spin density: 10 s on 4 vCPUs (Intel Xeon).", "r²SCAN single point with force-theorem magnetic anisotropy, continued from the converged state, 2 runs (8 atoms, 432 k-points, spin-polarised): 14 min (3,456-point k-mesh for the non-self-consistent bands) and 24 min (11,664-point k-mesh for the non-self-consistent bands) on 4 vCPUs (Intel Xeon).", "Together these used 2.6 vCPU-hours."]}}